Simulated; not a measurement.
{"formula": "Sc2O3", "space_group": "Ia-3", "property": "a dopant's or impurity's charge states, levels and formation energy", "of": {"defect": "interstitial Ar"}, "series": ["Guests between the atoms in Sc2O3 (Ia-3)", "Ar between the atoms in different crystals"], "results": {"r²SCAN": {"method": {"name": "r²SCAN supercell at one k-point, searched from several starting structures in PBEsol, corrected for its size, and set against HSE06's band edges, with the energies of the states that are stable or nearly so from a larger supercell of 160 atoms", "program": "VASP 6.6.1 for the supercells and the alignment of the band edges, and our DFT code for the host's permittivities, gap in HSE06 and competing phases, with our own scripts for the search, the relaxations and the size correction", "known_error": "As it's run here, against 10 measured levels of interstitials (all in Si or Ge), this method was 0.08 eV off on average, or 7% of the gap (18% at worst), where guessing mid-gap is 27% off. Any that it didn't find in the gap (2) count as at its edge. That passed our mark. The tests of the method as it's run here weren't blind: the calculation, and our rules for which values count, were refined after results on those cases had been seen, though nothing was fitted to them. Formation energies were checked only for 8 interstitial 3d metals in Si, and were 0.43 eV (16%) from measured ones on average, and mostly too low.", "formation_energies": "They are VASP's, all lowered by 0.20 eV, which is our DFT code's difference from it on single points at a charge of 0, each with its own elements. That is because VASP's PAW files here are lighter."}, "values": {"host_band_gap_in_HSE06_eV": 5.69, "stable_charges": [2, 0, -1], "further_charges_may_be_stable": true, "transition_levels": [{"charges": "+2/0", "above_valence_band_eV": 1.28, "below_conduction_band_eV": 4.41}, {"charges": "0/-1", "above_valence_band_eV": 5.03, "below_conduction_band_eV": 0.67}], "formation_energy_with_fermi_level_at_valence_band_top_eV": {"+2": 3.13, "+1": 4.62, "0": 5.69, "-1": 10.71}, "formation_energy_with_fermi_level_in_mid_gap_eV": 5.69, "growth_for_these_energies": {"favours_the_defect": "most", "chemical_potentials_from_elements_at_0_K_eV": {"Ar": 0.0}, "in_equilibrium_with": ["elemental Ar"]}, "unpaired_electrons": {"+2": 0, "0": 0, "-1": 1}, "capture_of_a_carrier": {"charge_before": 2, "captures": "electron", "zero_phonon_line_eV": 4.2, "relaxation_energy_eV": null, "mean_phonon_energy_meV": null, "huang_rhys_factor": null, "classical_barrier_to_nonradiative_capture_eV": null, "emission_peak_if_radiative_eV": null, "emission_width_at_300_K_eV": null}}, "bader_charges": {"method": "Bader's partition of r²SCAN's density in our DFT code, on VASP's structures and spins, in units of e. They are usually much smaller than formal charges.", "by_the_cell's_charge": {"+2": {"guest": -0.04, "nearest_neighbours": [{"element": "Sc", "count": 4, "mean_charge": 2.05, "in_the_perfect_crystal": 2.1}, {"element": "O", "count": 6, "mean_charge": -1.28, "in_the_perfect_crystal": -1.4}]}, "0": {"guest": -0.05, "nearest_neighbours": [{"element": "Sc", "count": 4, "mean_charge": 2.06, "in_the_perfect_crystal": 2.1}, {"element": "O", "count": 6, "mean_charge": -1.37, "in_the_perfect_crystal": -1.4}]}, "−1": {"guest": -0.05, "nearest_neighbours": [{"element": "Sc", "count": 3, "mean_charge": 1.95, "in_the_perfect_crystal": 2.09}, {"element": "O", "count": 7, "mean_charge": -1.38, "in_the_perfect_crystal": -1.4}]}, "−2": {"guest": -0.05, "nearest_neighbours": [{"element": "Sc", "count": 3, "mean_charge": 1.85, "in_the_perfect_crystal": 2.09}, {"element": "O", "count": 7, "mean_charge": -1.38, "in_the_perfect_crystal": -1.4}]}}}, "second_code": {"method": "Our DFT code repeated the stable states in r²SCAN as single points on VASP's structures and spins, with its own PAW files and its own energies of the elements. It then searched each for a lower electronic state, with the spin free and the atoms held. The structures, the band edges, any change in a larger supercell and any hydrogen-like estimate are taken from the first calculation, so those aren't checked.", "levels_above_valence_band": {"(+2/0)": {"VASP_eV": 1.28, "dft_eV": 1.3, "difference_as_percent_of_the_gap": 0.4}, "(0/−1)": {"VASP_eV": 5.03, "dft_eV": 5.04, "difference_as_percent_of_the_gap": 0.2}}, "formation_energy_from_the_elements_in_mid_gap": {"VASP_eV": 5.88, "dft_eV": 5.69, "difference_as_percent": -3.3}, "search_by_charge": {"+2": "It found no state more than 0.05 eV lower.", "0": "It found no state more than 0.05 eV lower.", "−1": "It found no state more than 0.05 eV lower.", "−2": "It found no state more than 0.05 eV lower."}}, "g0w0": {"method": "Our DFT code ran G₀W₀ from r²SCAN, without spin–orbit coupling, on the host's own cell, with a k-mesh of 2×2×2, and on the defect's closed shells, with the supercell's 80 sites and one k-point. A closed shell's quasiparticle gives the level with the atoms held, and our own code corrects that for the cell's size, taking its charge as a point. VASP's energy of the relaxation that follows is added where an electron leaves, and subtracted where one arrives. A level that takes several electrons at once is the mean of its steps. These levels weren't converged in the cell's size or checked against measurements, and a d or f level can depend strongly on the functional from which G₀W₀ starts.", "host's_gap_eV": 6.34, "levels": {"(+2/0)": {"r²SCAN's_level_as_percent_of_HSE06's_gap": 22, "no_value_in_G₀W₀": "Some of the charge went to a band."}}}}, "HSE06": {"method": {"name": "HSE06 supercell at one k-point, with the atoms relaxed from where r²SCAN left them after a search in PBEsol, and corrected for its size, with r²SCAN's changes of energy in a larger supercell of 160 atoms", "program": "Our DFT code, after the semilocal runs in VASP 6.6.1, with our own scripts for the search, the relaxations and the size correction", "known_error": "As it's run here, against 9 measured levels of interstitials (all in Si or Ge), this method was 0.13 eV off on average, or 12% of the gap (28% at worst), where guessing mid-gap is 26% off. Any that it didn't find in the gap (2) count as at its edge. That missed our pass mark, since it lacked over a fifth of the levels. It gave no value for 1 more. The tests of the method as it's run here weren't blind: the calculation, and our rules for which values count, were refined after results on those cases had been seen, though nothing was fitted to them."}, "values": {"host_band_gap_eV": 5.71, "stable_charges": [2, 0, -1, -2], "transition_levels": [{"charges": "+2/0", "above_valence_band_eV": 1.43, "below_conduction_band_eV": 4.28}, {"charges": "0/-1", "above_valence_band_eV": 5.24, "below_conduction_band_eV": 0.47}, {"charges": "-1/-2", "above_valence_band_eV": 5.54, "below_conduction_band_eV": 0.17}], "further_charges_may_be_stable": true}}, "DD-RSH-CAM": {"method": {"name": "DD-RSH-CAM supercell at one k-point, with the atoms relaxed from where r²SCAN left them after a search in PBEsol, and corrected for its size, with r²SCAN's changes of energy in a larger supercell of 160 atoms", "program": "Our DFT code, after the semilocal runs in VASP 6.6.1, with our own scripts for the search, the relaxations and the size correction", "known_error": "As it's run here, against 9 measured levels of interstitials (all in Si or Ge), this method was 0.23 eV off on average, or 20% of the gap (54% at worst), and mostly too high, where guessing mid-gap is 26% off. Any that it didn't find in the gap (2) count as at its edge. That missed our pass mark, since it lacked over a fifth of the levels. It gave no value for 1 more. The tests of the method as it's run here weren't blind: the calculation, and our rules for which values count, were refined after results on those cases had been seen, though nothing was fitted to them."}, "values": {"host_band_gap_eV": 7.28, "stable_charges": [2, 0, -1, -2], "transition_levels": [{"charges": "+2/0", "above_valence_band_eV": 2.27, "below_conduction_band_eV": 5.01}, {"charges": "0/-1", "above_valence_band_eV": 6.23, "below_conduction_band_eV": 1.05}, {"charges": "-1/-2", "above_valence_band_eV": 6.54, "below_conduction_band_eV": 0.74}], "further_charges_may_be_stable": true}}}, "agreement": "The functionals r²SCAN, HSE06 and DD-RSH-CAM agree that this defect can turn positive (a donor level) or negative (an acceptor level), but not on its charges: in r²SCAN it is stable at a charge of +2, 0 and −1; in HSE06 and DD-RSH-CAM at +2, 0, −1 and −2. A level counts here however deep it is, and needn't dope the crystal. In r²SCAN a state at a disputed charge isn't counted, so that difference may not be real. Further charges may be stable in each. Of the levels that can be compared, (+2/0) differs most: r²SCAN, HSE06 and DD-RSH-CAM put it 22%, 25% and 31% of the way up their gaps, and differ by 9% of the gap. These results aren't independent: the hybrids start from r²SCAN's structures and spins, or from each other's, and try no other charge, and r²SCAN takes HSE06's band edges.", "formation_energy_from_the_elements_in_mid_gap": {"about": "The guest comes from its element at 0 K, and any atom that it replaces returns to its own, so no compound limits their chemical potentials. The Fermi level is in the middle of HSE06's gap, and each method has its own lowest charge there. The elements have r²SCAN's structures and magnetic orders in each method, but for weak moments and moves worth under 0.05 eV, and any change that r²SCAN found in a larger supercell is added in each. Unless it's noted otherwise, the r²SCAN and rev-vdW-DF2 values are VASP's, shifted by our DFT code's difference from it on single points in r²SCAN. The HSE06 value comes from the same code and supercells as its levels, with no dispersion forces. The rev-vdW-DF2 value comes from single points in VASP on r²SCAN's structures and spins, at each charge within 0.5 eV of the lowest in r²SCAN. HSE06's and rev-vdW-DF2's formation energies haven't been checked against measurements.", "r²SCAN": {"program": "VASP, shifted towards our DFT code", "charge": 0, "energy_eV": 5.69}, "HSE06": {"program": "our DFT code", "charge": 0, "energy_eV": 5.9, "by_charge_with_fermi_level_at_valence_band_top_eV": {"+2": 3.04, "0": 5.9, "−1": 11.14, "−2": 16.68}}, "rev-vdW-DF2": {"program": "VASP, shifted towards our DFT code", "charge": 0, "energy_eV": 5.29}, "agreement": {"on_the_sign": "they agree", "spread_eV": 0.61, "spread_as_percent_of_the_mean_size": 11}}, "explaining_quantities": {"about": "These are for the first supercell, and the charges that came out stable, except those whose energy is only an estimate. Each functional relaxes from the last one's structure, and stops once it's predicted to gain under 8 meV more (16 in r²SCAN, after its first step), so distances may be a few hundredths of an Å off its own minimum, or still the last one's. One k-point can split bonds that should be equal, by as much as 6% for a soft centre in a narrow gap, and so a splitting of that size doesn't show a real distortion. A guest's move off its site may be false too. Orbitals are Kohn–Sham ones at the supercell's one k-point, which misses the band edges, and count from that functional's own valence-band top with no correction for the cell's charge, so they aren't transition levels. The nearest atoms needn't all be bonded.", "host_band_edges_on_r²SCAN's_structure_with_the_mean_potentials_aligned": {"r²SCAN": {"valence_band_top_eV": 0.0, "conduction_band_bottom_eV": 4.45}, "HSE06": {"valence_band_top_eV": -0.68, "conduction_band_bottom_eV": 5.02}}, "host_static_permittivity_in_r²SCAN_principal_values": [15.6, 15.6, 15.6], "r²SCAN": {"moments_and_shares": "within VASP's atomic spheres", "by_charge": {"+2": {"nearest_atoms_Å": {"Sc": [2.43, 2.46, 2.54, 2.8], "O": [2.54, 2.62, 2.65, 2.91, 2.92, 2.92, 2.99]}, "largest_move_of_a_host_atom_Å": 2.32, "the_cell's_moment_μB": 0, "highest_filled_orbital": {"eV": -0.12, "percent_on_the_guest": 0}, "lowest_empty_orbital": {"eV": 4.34, "percent_on_the_guest": 0}}, "0": {"no_atom_moved_in_this_functional": true, "nearest_atoms_Å": {"O": [2.43, 2.43, 2.43, 2.69, 2.69, 2.69, 2.97, 2.98], "Sc": [2.43, 2.43, 2.44, 2.91]}, "largest_move_of_a_host_atom_Å": 0.5, "the_cell's_moment_μB": 0, "highest_filled_orbital": {"eV": 0.01, "percent_on_the_guest": 4}, "lowest_empty_orbital": {"eV": 4.69, "percent_on_the_guest": 0}}, "-1": {"nearest_atoms_Å": {"O": [2.38, 2.43, 2.46, 2.63, 2.65, 2.81, 2.84], "Sc": [2.4, 2.47, 2.49, 2.95]}, "largest_move_of_a_host_atom_Å": 0.74, "the_cell's_moment_μB": 1, "moment_on_the_guest_μB": 0.0, "highest_filled_orbital": {"eV": 3.52, "percent_on_the_guest": 0}, "lowest_empty_orbital": {"eV": 4.63, "percent_on_the_guest": 0}}, "-2": {"is_settled": false, "nearest_atoms_Å": {"O": [2.37, 2.43, 2.45, 2.6, 2.66, 2.84, 2.84], "Sc": [2.39, 2.48, 2.5]}, "largest_move_of_a_host_atom_Å": 0.77, "the_cell's_moment_μB": 0, "highest_filled_orbital": {"eV": 3.94, "percent_on_the_guest": 0}, "lowest_empty_orbital": {"eV": 4.73, "percent_on_the_guest": 0}}}}, "HSE06": {"moments_and_shares": "Hirshfeld's and Voronoi's, in our DFT code", "by_charge": {"+2": {"nearest_atoms_Å": {"Sc": [2.44, 2.46, 2.56, 2.83], "O": [2.54, 2.62, 2.65, 2.9, 2.93, 2.95, 2.99]}, "largest_move_of_a_host_atom_Å": 2.3, "the_cell's_moment_μB": 0, "highest_filled_orbital": {"eV": -0.14, "percent_on_the_guest": 0}, "lowest_empty_orbital": {"eV": 5.81, "percent_on_the_guest": 2}}, "0": {"nearest_atoms_Å": {"O": [2.42, 2.43, 2.43, 2.7, 2.7, 2.71, 2.96, 2.97], "Sc": [2.43, 2.43, 2.44, 2.92]}, "largest_move_of_a_host_atom_Å": 0.49, "the_cell's_moment_μB": 0, "highest_filled_orbital": {"eV": 0.0, "percent_on_the_guest": 3}, "lowest_empty_orbital": {"eV": 5.97, "percent_on_the_guest": 0}}, "-1": {"nearest_atoms_Å": {"O": [2.38, 2.43, 2.46, 2.64, 2.65, 2.82, 2.85], "Sc": [2.41, 2.46, 2.5, 2.96]}, "largest_move_of_a_host_atom_Å": 0.74, "the_cell's_moment_μB": 1, "moment_on_the_guest_μB": 0.01, "highest_filled_orbital": {"eV": 4.12, "percent_on_the_guest": 0}, "lowest_empty_orbital": {"eV": 5.91, "percent_on_the_guest": 0}}, "-2": {"nearest_atoms_Å": {"O": [2.36, 2.43, 2.46, 2.61, 2.66, 2.84, 2.86, 2.95], "Sc": [2.4, 2.47, 2.52]}, "largest_move_of_a_host_atom_Å": 0.77, "the_cell's_moment_μB": 0, "highest_filled_orbital": {"eV": 4.47, "percent_on_the_guest": 0}, "lowest_empty_orbital": {"eV": 5.99, "percent_on_the_guest": 0}}}}, "DD-RSH-CAM": {"moments_and_shares": "Hirshfeld's and Voronoi's, in our DFT code", "by_charge": {"+2": {"nearest_atoms_Å": {"Sc": [2.44, 2.46, 2.56, 2.82], "O": [2.54, 2.61, 2.64, 2.89, 2.93, 2.95, 2.99]}, "largest_move_of_a_host_atom_Å": 2.3, "the_cell's_moment_μB": 0, "highest_filled_orbital": {"eV": -0.16, "percent_on_the_guest": 0}, "lowest_empty_orbital": {"eV": 7.24, "percent_on_the_guest": 2}}, "0": {"nearest_atoms_Å": {"O": [2.43, 2.43, 2.43, 2.7, 2.7, 2.71, 2.96, 2.97], "Sc": [2.43, 2.44, 2.44, 2.92]}, "largest_move_of_a_host_atom_Å": 0.5, "the_cell's_moment_μB": 0, "highest_filled_orbital": {"eV": 0.01, "percent_on_the_guest": 4}, "lowest_empty_orbital": {"eV": 7.5, "percent_on_the_guest": 0}}, "-1": {"nearest_atoms_Å": {"O": [2.38, 2.43, 2.46, 2.64, 2.65, 2.82, 2.85], "Sc": [2.4, 2.46, 2.5, 2.95]}, "largest_move_of_a_host_atom_Å": 0.73, "the_cell's_moment_μB": 1, "moment_on_the_guest_μB": 0.01, "highest_filled_orbital": {"eV": 4.62, "percent_on_the_guest": 0}, "lowest_empty_orbital": {"eV": 7.35, "percent_on_the_guest": 0}}, "-2": {"nearest_atoms_Å": {"O": [2.36, 2.43, 2.45, 2.61, 2.66, 2.85, 2.86], "Sc": [2.4, 2.46, 2.51]}, "largest_move_of_a_host_atom_Å": 0.77, "the_cell's_moment_μB": 0, "highest_filled_orbital": {"eV": 5.05, "percent_on_the_guest": 0}, "lowest_empty_orbital": {"eV": 7.54, "percent_on_the_guest": 0}}}}}, "structure": {"host": {"relaxed_in": "r²SCAN", "relaxed_by": "our DFT code", "cell": {"a": 9.834}, "sites": [["Sc", "8a", 0, 0, 0], ["Sc", "24d", 0.2859, 0, 0.25], ["O", "48e", 0.0955, 0.1415, 0.6312]], "starting_structure": "a measured one from the Crystallography Open Database"}, "defect_in_r²SCAN": {"supercell_vectors_Å": [[0.0, 0.0, -9.834], [0.0, 9.834, 0.0], [9.834, 0.0, 0.0]], "the_16_nearest_atoms_from_the_guest_by_charge_Å": {"+2": [["Sc", -1.04, 2.05, 0.8], ["Sc", 1.91, -1.37, 0.73], ["Sc", -0.6, -1.36, -2.06], ["O", -1.93, 0.33, 1.63], ["O", 0.12, 2.32, -1.21], ["O", 0.68, -2.47, -0.66], ["Sc", 1.87, 1.28, -1.64], ["O", 0.41, -2.02, 2.05], ["O", -2.01, -2.0, -0.72], ["O", 0.65, 0.16, -2.85], ["O", 2.9, -0.21, -0.7], ["O", 0.65, 2.41, 1.97], ["O", 2.54, 0.22, 1.95], ["Sc", -0.83, -3.22, 0.69], ["O", -2.02, -0.16, -2.86], ["Sc", -1.17, -1.06, 3.15]], "0": [["O", -0.27, -1.09, 2.15], ["O", -1.1, 2.15, -0.26], ["O", 2.15, -0.24, -1.11], ["Sc", 0.94, 1.19, -1.9], ["Sc", 1.17, -1.91, 0.96], ["Sc", -1.91, 0.95, 1.18], ["O", -0.26, -0.36, -2.65], ["O", -0.38, -2.65, -0.25], ["O", -2.66, -0.25, -0.37], ["Sc", -1.69, -1.67, -1.68], ["O", 2.29, -0.36, 1.86], ["O", 1.85, 2.31, -0.36], ["O", -0.37, 1.86, 2.3], ["Sc", 3.24, 0.76, 0.35], ["Sc", 0.74, 0.36, 3.25], ["Sc", 0.35, 3.26, 0.75]], "-1": [["O", -2.16, -0.6, 0.8], ["Sc", 1.85, 0.73, -1.35], ["O", 1.22, 2.1, 0.01], ["O", 0.27, -1.16, -2.15], ["Sc", -1.19, 0.8, 2.01], ["Sc", -1.25, -1.96, -0.91], ["O", 0.27, -0.6, 2.55], ["O", 2.6, -0.44, 0.26], ["O", 0.32, -2.79, 0.19], ["O", -1.92, 2.07, 0.31], ["Sc", 1.64, -1.86, 1.6], ["O", 0.3, 1.71, -2.42], ["O", -2.35, -0.49, -1.96], ["Sc", -0.41, 3.05, -0.83], ["Sc", -3.31, 0.6, -0.47], ["Sc", -0.8, 0.18, -3.32]], "-2, not settled": [["O", -2.15, -0.64, 0.75], ["Sc", 1.85, 0.7, -1.35], ["O", 1.24, 2.09, 0.0], ["O", 0.28, -1.18, -2.13], ["Sc", -1.2, 0.73, 2.04], ["Sc", -1.26, -1.97, -0.88], ["O", 0.31, -0.61, 2.51], ["O", 2.6, -0.46, 0.26], ["O", -1.94, 2.05, 0.29], ["O", 0.32, -2.82, 0.2], ["O", 0.3, 1.68, -2.42], ["Sc", 1.65, -1.9, 1.61], ["O", -2.36, -0.51, -1.95], ["Sc", -0.41, 3.02, -0.82], ["Sc", -3.32, 0.57, -0.46], ["Sc", -0.8, 0.14, -3.32]]}}}, "notes": {"on all the methods": ["Where this defect is positive or negative, the Ar atom itself probably stays neutral, and the carriers lie mostly on the host's atoms, so those levels aren't Ar's own. It wasn't tested whether the same distortion would hold them without the Ar, and no barrier to it was calculated.", "Charges from +2 to −2 were calculated, in a supercell of 80 atoms whose images lie 9.8 Å apart. There, at one mean-value k-point, away from Γ, VASP relaxed 146 defect structures with PBEsol, and then, with r²SCAN, the best at each charge that the defect held. A relaxation stops, often at its first step in the second functional, once it is predicted to gain under 4 meV more in the first or 8 meV in the second (16 after its first step), and that gain is counted. One that runs out of steps may have up to 50 meV left. The size correction (after Kumagai and Oba) uses a static permittivity of 15.6. Of the structures in PBEsol, 120 began from random places, at charges of +2, +1, 0, −1 and −2, and ten of these came to no usable end. An earlier best structure at each such charge was also relaxed further in PBEsol, towards a tolerance of 0.2 meV. Where PBEsol left other forms near the best there, the lowest few were relaxed in r²SCAN too. That stage, with its finds carried to nearby charges, lowered the first supercell's own state by 0.20 eV at +2.", "Only its likeliest places and some random ones were calculated, so a lower one may have been missed.", "A guest that takes a host atom's site, and leaves that atom between the others, can count as this defect too, but the search often misses such forms. The values aren't compared with those of the two as separate defects, which may cost less.", "At a charge of +2 it has in effect taken one O's site in the first supercell, so the atom without a site is the host's.", "Only the nearest neighbours are listed, so longer bonds may be left out.", "Every value leaves out spin–orbit coupling, which in r²SCAN hardly changes the host's gap.", "The host was relaxed with its symmetry kept. On a coarser k-mesh that both codes took, VASP's gap with the supercell's PAW files differs from our DFT code's in HSE06 by −0.010 eV (−0.2%), and in DD-RSH-CAM by +0.015 eV (+0.2%).", "DD-RSH-CAM's share of exact exchange comes from the electronic permittivity in r²SCAN, and wasn't made self-consistent. Fitted to the screening in the random-phase approximation on r²SCAN's bands, its inverse range is 1.45 Å⁻¹.", "The search can still miss a lower structure. In 91 settled defects of a random sample, twelve further random starting structures at each charge that they held lowered the least energy at some Fermi level by over 0.1 eV in 11, in r²SCAN's first supercell. The median of those falls was 0.4 eV (17% of the gap), and the largest 1.9 eV. Counting unstable charges too, 27 of 424 states fell by over 0.1 eV. This record's search had one more round than was tested there, and how often that still misses a structure wasn't measured.", "At a charge of +2, the search's last stage replaced its earlier state, for a gain of under 0.5 eV. That earlier state could still be the lower in a larger supercell or a hybrid.", "To scale any error here, 0.1 eV is 1.8% of this crystal's gap in HSE06. The tests and other runs of ours that the methods' notes cite mostly used earlier builds of the programs."], "on r²SCAN": ["Aligned by the mean electrostatic potential, HSE06's valence-band top lies 0.68 eV below r²SCAN's, and its conduction-band bottom 0.57 eV above r²SCAN's, whose gap is 4.45 eV with the supercell's settings. Unless it is said below, a deep level stays put while those edges move, so its depth changes by that edge's shift.", "With r²SCAN, VASP also relaxed the states that are stable or nearly so in a larger supercell, of 160 atoms whose images lie 13.9 Å apart, and corrected them likewise. That changed their energies by −0.05 eV at +2, −0.04 eV at +1, −0.05 eV at 0, −0.05 eV at −1 and −0.01 eV at −2. The results include those changes, while the structures and the relaxation that follows a capture are the first cell's. Any other charge takes the change of the nearest one that was repeated. Counting from the valence-band top, the first cell alone gave (+2/0) at 1.28 eV; (0/−1) at 5.03 eV; (−1/−2) at 5.34 eV. Not all of that is settled.", "The level (+2/0) takes more than one electron at once (negative U), and there the charge +1 lies 0.21 eV higher. It isn't clear whether one of its orbitals shifts with a band edge from r²SCAN to HSE06, which leaves its level (−1/−2) unsettled.", "At a charge of 0, it has 4 Sc at 2.43 to 2.91 Å and 6 O at 2.43 to 2.69 Å. At a charge of −1, with one unpaired electron and 69% of the atoms' spin on two Sc, it has 7 O at 2.38 to 2.84 Å and 3 Sc at 2.40 to 2.49 Å, and one O atom has moved 0.7 Å away from it. At a charge of +2, it has 4 Sc at 2.43 to 2.80 Å and 6 O at 2.54 to 2.92 Å, and one O atom has moved 2.3 Å away from it, and two O have formed a bond of 1.48 Å. At a charge of −2, it has 7 O at 2.37 to 2.84 Å and 3 Sc at 2.39 to 2.50 Å, and one O atom has moved 0.8 Å away from it.", "At a charge of +2 the defect can capture an electron from the conduction-band bottom, which frees 4.20 eV. The atoms then rearrange, by 15.3 amu^½ Å in mass-weighted distance. An atom moves by 1.5 Å or more, even to the nearest copy of the final structure. Any error in HSE06's gap passes into these energies. This capture is at the level (+2/+1), 1.49 eV above the valence-band top and 4.20 eV below the conduction-band bottom. That isn't among the levels above, since the state at a charge of +1 misses being stable by 0.21 eV where it comes nearest. In that state, with one unpaired electron and 62% of the atoms' spin on one O, it has 3 Sc at 2.37 to 2.65 Å and 6 O at 2.43 to 2.76 Å, and one O atom has moved 1.0 Å away from it. With the atoms held, the captured electron's level lies near its band as the supercell's own run has that, which needn't be at the edge from which these energies count. So it may be mixed with that band's states, which would weaken the forces, and the relaxation energy, the phonons' energy, the Huang–Rhys factor, the barrier and any emission aren't settled. One pair of parabolas doesn't describe so long a move, so the phonons' energy, the Huang–Rhys factor and the barrier can't be trusted. In our tests of an earlier version of this method in GaN, emission peaks were 0.15 to 0.9 eV too low, or 4 to 26% of its gap. The guest has a host atom's site at a charge of +2 but not at +1, so the zero-phonon line and any relaxation energy include that rearrangement, which a capture may not bring about.", "The energy at a charge of −2 turns on whether one of its orbitals shifts with a band edge from r²SCAN to HSE06, so neither that nor its levels are settled. Whether a charge more negative than −1 is stable isn't known, since that turns on an energy that this method can't give.", "These numbers aren't settled, and are only for information. With the Fermi level at the valence-band top, the formation energy came out at 16.09 eV at a charge of −2. Counted from the valence-band top, the runs put the level (−1/−2) at 5.38 eV.", "HSE06 often makes so wide a gap too narrow, by a few tenths of an eV or, in the widest, by over 2 eV, so levels may lie further from one edge or both than is given, and one just inside the true gap may be missed. The edges' error also passes into the formation energies of charged states, and of those with a shallow or localised carrier.", "At a charge of +2, some of the holes are in a bond between the host's own O atoms. In r²SCAN the lowest such bond that we found in the perfect crystal, calculated likewise, has its own level (+2/0) 0.39 eV above the valence-band top. To move two of the defect's holes into one far away would cost 1.79 eV at +2.", "The chemical potentials rest on energies at 0 K in r²SCAN, by our DFT code, of the elements, the host and any competing phases, each relaxed within its symmetry and searched for lower magnetic states in small cells. Those phases were picked from lists of known and predicted crystals by earlier calculations and learned potentials' estimates, so one may have been missed. Unmeasured cells that seem to be only the host with a little of the guest weren't counted.", "Between the charges +2 and 0 this Ar's Bader charge changes by only 0.01 e, so the carriers that make that difference probably lie mostly on the host's atoms.", "Between the charges 0 and −1 this Ar's Bader charge changes by only 0.01 e, so the carriers that make that difference probably lie mostly on the host's atoms.", "Between the charges −1 and −2 this Ar's Bader charge changes by only 0.01 e, so the carriers that make that difference probably lie mostly on the host's atoms."], "on HSE06": ["Our DFT code then relaxed the perfect cell and five of the defect's structures in HSE06, on the same lattice. The perfect cell's atoms moved by up to 0.01 Å, which gained 0.01 eV, and the defect's structures were given the same moves beforehand. The valence-band top and the gap of 5.71 eV are HSE06's by our DFT code for the crystal's own cell, whose atoms were relaxed likewise, but on a k-mesh and with its symmetry kept. That widened the gap by 0.02 eV.", "At each structure's end our DFT code searched for a lower electronic state, with the net spin free. The atoms were held in that search, so it can miss a state that is lower only once they have moved. For the states that count it found none more than 0.03 eV lower.", "With r²SCAN, VASP also relaxed the states that are stable or nearly so in a larger supercell, of 160 atoms whose images lie 13.9 Å apart, and corrected them likewise. That changed their energies by −0.05 eV at +2, −0.04 eV at +1, −0.05 eV at 0, −0.05 eV at −1 and −0.01 eV at −2. HSE06 wasn't run in that cell, and its energies at those charges are given the same changes. Any other charge takes the change of the nearest one that was repeated.", "As the Fermi level rises through the gap, the defect's charge goes from +2 to 0, then −1, then −2. (+2/0) lies 1.43 eV above the valence-band top and 4.28 eV below the conduction-band bottom. It takes more than one electron at once (negative U), and there the charge +1 lies 0.43 eV higher. (0/−1) lies 5.24 eV above the valence-band top and 0.47 eV below the conduction-band bottom. (−1/−2) lies 5.54 eV above the valence-band top and 0.17 eV below the conduction-band bottom.", "Counting from the valence-band top, the study from r²SCAN's energies, in HSE06's gap of 5.69 eV on r²SCAN's structure, has (+2/0) at 1.28 eV; (0/−1) at 5.03 eV; (−1/−2) at 5.38 eV. Not all of that study's levels are settled.", "At a charge of 0, it has 6 O at 2.42 to 2.71 Å and 4 Sc at 2.43 to 2.92 Å. At a charge of −1, with one unpaired electron and 57% of the atoms' spin on two Sc, it has 7 O at 2.38 to 2.85 Å and 3 Sc at 2.41 to 2.50 Å, and one O atom has moved 0.7 Å away from it. At a charge of +2, it has 4 Sc at 2.44 to 2.83 Å and 6 O at 2.54 to 2.95 Å, and one O atom has moved 2.3 Å away from it, and two O have formed a bond of 1.45 Å. At a charge of −2, it has 7 O at 2.36 to 2.86 Å and 3 Sc at 2.40 to 2.52 Å, and one O atom has moved 0.8 Å away from it.", "The defect's own relaxation in HSE06 gained 0.05 eV at +2, 0.03 eV at +1, 0.01 eV at 0, 0.02 eV at −1 and 0.03 eV at −2.", "The following capture's numbers are only for information, and aren't settled, since one of its two states isn't counted as stable. At a charge of +2 the defect can capture an electron from the conduction-band bottom, which frees 3.85 eV. The atoms then rearrange, by 15.2 amu^½ Å in mass-weighted distance, and give 3.80 eV to phonons, so the emission peaks at 0.06 eV. Of that relaxation, 0.31 eV is the correction for the cell's size, mostly for the ions' polarisation beyond it. The motion and its forces are only those within the cell. An atom moves by 1.5 Å or more, even to the nearest copy of the final structure. Any error in HSE06's gap passes into these energies. So this capture's relaxation probably includes a step from one well to another, which one pair of parabolas doesn't describe, and no phonon energy, Huang–Rhys factor, barrier or width is given. This capture is at the level (+2/+1), 1.86 eV above the valence-band top and 3.85 eV below the conduction-band bottom. That isn't among the levels above, since the state at a charge of +1 misses being stable by 0.43 eV where it comes nearest. In that state, with one unpaired electron and 73% of the atoms' spin on one O, it has 3 Sc at 2.37 to 2.67 Å and 6 O at 2.40 to 2.75 Å, and one O atom has moved 1.0 Å away from it. The guest has a host atom's site at a charge of +2 but not at +1, so the zero-phonon line and any relaxation energy include that rearrangement, which a capture may not bring about.", "That near the conduction-band bottom, and at so high a charge, (−1/−2) may not lie in the gap at all, given the error of the correction for the cell's size.", "HSE06 often makes so wide a gap too narrow, by a few tenths of an eV or, in the widest, by over 2 eV, so levels may lie further from one edge or both than is given, and one just inside the true gap may be missed.", "The search didn't go past a charge of +2, at which two O are bonded to each other. Such a state can often take a further hole, so a higher charge may be stable.", "At a charge of +2, some of the holes are in a bond between the host's own O atoms. In HSE06 the lowest such bond that we found in the perfect crystal, calculated likewise, has its own level (+2/0) 0.59 eV above the valence-band top. To move two of the defect's holes into one far away would cost 1.68 eV at +2."], "on DD-RSH-CAM": ["Our DFT code then relaxed the perfect cell and five of the defect's structures in DD-RSH-CAM, on the same lattice. The perfect cell's atoms moved by up to 0.01 Å, which gained 0.05 eV, and the defect's structures were given the same moves beforehand. The valence-band top and the gap of 7.28 eV are DD-RSH-CAM's by our DFT code for the crystal's own cell, whose atoms were relaxed likewise, but on a k-mesh and with its symmetry kept. That widened the gap by 0.05 eV. DD-RSH-CAM's share of exact exchange falls from 100% at short range to 24% at long range, which is the inverse of the crystal's electronic permittivity, and is half way between at 0.3 Å.", "At each structure's end our DFT code searched for a lower electronic state, with the net spin free. The atoms were held in that search, so it can miss a state that is lower only once they have moved. For the states that count it found none more than 0.03 eV lower.", "With r²SCAN, VASP also relaxed the states that are stable or nearly so in a larger supercell, of 160 atoms whose images lie 13.9 Å apart, and corrected them likewise. That changed their energies by −0.05 eV at +2, −0.04 eV at +1, −0.05 eV at 0, −0.05 eV at −1 and −0.01 eV at −2. DD-RSH-CAM wasn't run in that cell, and its energies at those charges are given the same changes. Any other charge takes the change of the nearest one that was repeated.", "As the Fermi level rises through the gap, the defect's charge goes from +2 to 0, then −1, then −2. (+2/0) lies 2.27 eV above the valence-band top and 5.01 eV below the conduction-band bottom. It takes more than one electron at once (negative U), and there the charge +1 lies 0.26 eV higher. (0/−1) lies 6.23 eV above the valence-band top and 1.05 eV below the conduction-band bottom. (−1/−2) lies 6.54 eV above the valence-band top and 0.74 eV below the conduction-band bottom.", "Counting from the valence-band top, the study from r²SCAN's energies, in HSE06's gap of 5.7 eV, has (+2/0) at 1.28 eV; (0/−1) at 5.03 eV; (−1/−2) at 5.38 eV. That puts (+2/0) 4.41 eV, (0/−1) 0.67 eV and (−1/−2) 0.31 eV below HSE06's conduction-band bottom. Not all of that study's levels are settled.", "At a charge of 0, it has 4 Sc at 2.43 to 2.92 Å and 9 O at 2.43 to 2.97 Å. At a charge of −1, with one unpaired electron and 57% of the atoms' spin on two Sc, it has 7 O at 2.38 to 2.85 Å and 3 Sc at 2.40 to 2.50 Å, and one O atom has moved 0.7 Å away from it. At a charge of +2, it has 4 Sc at 2.44 to 2.82 Å and 6 O at 2.54 to 2.95 Å, and one O atom has moved 2.3 Å away from it, and two O have formed a bond of 1.42 Å. At a charge of −2, it has 7 O at 2.36 to 2.86 Å and 3 Sc at 2.40 to 2.51 Å, and one O atom has moved 0.8 Å away from it.", "The defect's own relaxation in DD-RSH-CAM gained 0.09 eV at +2, 0.09 eV at +1, 0.02 eV at 0, 0.04 eV at −1 and 0.05 eV at −2.", "The following capture's numbers are only for information, and aren't settled, since one of its two states isn't counted as stable. At a charge of +2 the defect can capture an electron from the conduction-band bottom, which frees 4.74 eV. Its luminescence isn't settled, since a carrier has a wide orbital, which in so small a cell gains too much by exchange with itself, so these numbers are only for information. The atoms then rearrange, by 15.2 amu^½ Å in mass-weighted distance, and give 4.19 eV to phonons, so the emission peaks at 0.56 eV. Of that relaxation, 0.32 eV is the correction for the cell's size, mostly for the ions' polarisation beyond it. The motion and its forces are only those within the cell. An atom moves by 1.5 Å or more, even to the nearest copy of the final structure. Any error in DD-RSH-CAM's gap passes into these energies. So this capture's relaxation probably includes a step from one well to another, which one pair of parabolas doesn't describe, and no phonon energy, Huang–Rhys factor, barrier or width is given. This capture is at the level (+2/+1), 2.53 eV above the valence-band top and 4.74 eV below the conduction-band bottom. That isn't among the levels above, since the state at a charge of +1 misses being stable by 0.26 eV where it comes nearest. In that state, with one unpaired electron and 82% of the atoms' spin on one O, it has 6 O at 2.37 to 2.76 Å and 3 Sc at 2.38 to 2.64 Å, and one O atom has moved 0.9 Å away from it. The guest has a host atom's site at a charge of +2 but not at +1, so the zero-phonon line and any relaxation energy include that rearrangement, which a capture may not bring about.", "In our tests on oxides of Zn, Cd or main-group metals, DD-RSH-CAM's gap was usually wider than the measured one, in nine of them by 0.7 eV on average. So this gap may be too wide, and levels may lie nearer one edge or both than is given.", "The search didn't go past a charge of +2, at which two O are bonded to each other. Such a state can often take a further hole, so a higher charge may be stable.", "At a charge of +2, some of the holes are in a bond between the host's own O atoms. In DD-RSH-CAM the lowest such bond that we found in the perfect crystal, calculated likewise, has its own level (+2/0) 1.42 eV above the valence-band top. To move two of the defect's holes into one far away would cost 1.71 eV at +2."]}, "run_times": ["HSE06 single point, with a search for lower states, in our DFT code (80 atoms): 18 s on one H200.", "HSE06 relaxation, with a search for lower states, in our DFT code (80 atoms): 15 s on one H200.", "HSE06 band edges of the host in our DFT code (40 atoms): 44 s on 16 vCPUs (AMD EPYC).", "HSE06 relaxation of the host's own cell in our DFT code (40 atoms): 368 s on 8 vCPUs (Intel Xeon).", "HSE06 band edges of the host in our DFT code (40 atoms): 79 s on 8 vCPUs (AMD EPYC).", "HSE06 relaxation, with a search for lower states, in our DFT code, 6 runs (81 atoms): 632 to 1,604 s each on 8 vCPUs (Intel Xeon).", "DD-RSH-CAM single point, with a search for lower states, in our DFT code, 2 runs (80 to 81 atoms): 509 to 2,122 s each on 8 vCPUs (AMD EPYC, Intel Xeon).", "DD-RSH-CAM relaxation, with a search for lower states, in our DFT code, 7 runs (80 to 81 atoms): 453 to 7,993 s each on 8 vCPUs (AMD EPYC, Intel Xeon).", "DD-RSH-CAM band edges of the host in our DFT code, 2 runs (40 atoms): 67 to 193 s each on 16 vCPUs (AMD EPYC, Intel Xeon).", "DD-RSH-CAM relaxation of the host's own cell in our DFT code (40 atoms): 847 s on 8 vCPUs (Intel Xeon).", "HSE06 single point, with a search for lower states, in our DFT code (81 atoms): 1,620 s on 8 vCPUs (Intel Xeon).", "HSE06 single point of a reference in our DFT code (1 atoms): 6 s on 8 vCPUs (AMD EPYC).", "r²SCAN single point, with a search for lower states, in our DFT code, 5 runs (80 to 81 atoms): 55 to 149 s each on 8 vCPUs (AMD EPYC, Intel Xeon).", "r²SCAN single point of a reference in our DFT code (1 atoms): 6 s on 8 vCPUs (Intel Xeon).", "G₀W₀ of the host in our DFT code (40 atoms): 17 s on 16 vCPUs (AMD EPYC).", "G₀W₀ of a doped supercell in our DFT code, 2 runs (81 atoms): 76 to 77 s each on 16 vCPUs (AMD EPYC)."]}